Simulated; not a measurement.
{"formula": "CeP5", "space_group": "P2_1/m", "property": "effective masses", "method": {"name": "r²SCAN without spin–orbit coupling or phonons, as the bare bands' conductivity masses, averaged over each edge's carriers at 300 K", "program": "The DFT code and BoltzTraP2 26.3.1", "known_error": "Our tests don't cover masses that fail their checks, or that are from a gap under 0.1 eV."}, "notes": ["The remaining notes are on the crystal's structure and ground state.", "The measured crystal that matches it was made under high pressure, and may be only metastable at normal pressure.", "r²SCAN leaves the 4f electron of trivalent Ce at the Fermi level, which can make an insulator a metal. A partly filled 4f shell has several states in r²SCAN, and a calculation can end in one that is up to 0.1 eV per atom above the lowest.", "In our tests on intermetallic compounds and pnictides of trivalent Ce, HSE06 closed so narrow a gap in about half, and widened it in most others. So the gap in r²SCAN can be too wide as well as too narrow, and the crystal may be a metal.", "r²SCAN can choose the wrong magnetic order, or give one to a crystal that really has none."], "caution": "Some of these results are doubtful; see the notes after them.", "values": {"electron_mass_mₑ": null, "hole_mass_mₑ": null}, "structure": {"cell": {"a": 4.924, "b": 9.637, "c": 5.545, "beta": 105.11}, "sites": [["Ce", "2e", 0.0347, 0.25, 0.3712], ["P", "2e", 0.2895, 0.25, 0.9264], ["P", "4f", 0.2937, 0.5402, 0.3914], ["P", "4f", 0.3803, 0.5905, 0.0377]], "relaxed_in": "r²SCAN", "starting_structure": "a measured one from the Crystallography Open Database"}, "ground_state": {"method": "r²SCAN", "program": "dft", "energy_above_hull_meV_per_atom": 0, "magnetic_order": "antiferromagnetic", "kind_of_order_is_decided_in_this_method": false}, "notes_on_the_results": {"notes": ["Carrier masses, by BoltzTraP2 on the DFT code's bands in r²SCAN without spin–orbit coupling, whose gap is 0.09 eV. They are averaged over the carriers in all of a band edge's valleys at 300 K, with one relaxation time, and over magnetic domains. The figures in these notes are only a guide, and aren't given as values.", "Electrons: 0.28 mₑ at 31° from the normal to the bc plane, 0.93 along b and 1.06 at 31° from c, with a harmonic mean of 0.54. Their density-of-states mass, with all bands and valleys, is 0.63 mₑ. At the edge's own wavevector, the next band of its spin lies 0.54 eV higher. Among the states within 0.1 eV of the edge, that vertical distance falls to about 0.42 eV.", "Holes: 0.83 mₑ along b, 1.16 at 11° from a and 7.61 at 11° from the normal to the ab plane, with a harmonic mean of 1.37. Their density-of-states mass, with all bands and valleys, is 1.70 mₑ. At the edge's own wavevector, the next band of its spin lies 0.17 eV lower. Among the states within 0.1 eV of the edge, that vertical distance falls to about 0.04 eV.", "The magnetic cell is twice as large as the crystal's primitive cell. That folds the bands, so the next band can be the same one, brought from another wavevector.", "With a gap under 0.1 eV the masses are unsure, since a slight error in the levels could close it, or change a light mass greatly.", "The remaining notes are on the crystal's structure and ground state.", "The magnetic order is undecided, since the lowest states are too close to rank with confidence."]}, "run_times": {"this_property": ["r²SCAN single point with band energies, 5 runs (24 atoms, 192 k-points, spin-polarised): from 3.4 min (bands at 61 k-points) to 5.4 min (bands at 295 k-points) on 16 vCPUs (AMD EPYC), summing to 22 min.", "BoltzTraP2, band interpolation and Boltzmann transport (24 atoms, 12 bands, 588 irreducible k-points): 6 s on 4 vCPUs (Intel Xeon).", "Together these used 6.0 vCPU-hours."]}}